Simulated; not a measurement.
{"formula": "CsRbGd2Te4", "space_group": "P-6m2", "property": "Bader charges", "method": {"name": "r²SCAN+rVV10, with Bader's analysis of the density", "program": "our DFT code", "known_error": "In our tests on over 100 crystals, our DFT code's and VASP's mean charges of an element differed by 0.01 e in the median, and by about 0.3 e at most, in perchlorates, where our DFT code's match a calculation with all the electrons."}, "notes": ["A Bader charge is not an oxidation state: in a salt it's usually smaller, and in an alloy it also counts how the atoms share the space.", "Our own script averages the atoms' charges, and gives any maximum of the density on a bond between two like atoms of a non-metal or metalloid to those atoms.", "The values leave out spin–orbit coupling.", "The remaining notes are on the crystal's structure and ground state.", "The gap in r²SCAN+rVV10 is typically 20 to 30% too narrow, by our tests.", "With spin–orbit coupling a gap in r²SCAN+rVV10 is usually too narrow, so it needn't be nearer the real one than the gap without.", "r²SCAN+rVV10 can choose the wrong magnetic order, or give one to a crystal that really has none."], "structure": {"cell": {"a": 4.526, "c": 17.317}, "sites": [["Cs", "1a", 0, 0, 0], ["Rb", "1d", "1/3", "2/3", 0.5], ["Gd", "2i", "2/3", "1/3", 0.256], ["Te", "2g", 0, 0, 0.355], ["Te", "2h", "1/3", "2/3", 0.157]], "relaxed_in": "r²SCAN+rVV10", "starting_structure": "a calculated one from the Open Quantum Materials Database"}, "values": {"mean_charges_e": {"Cs": 0.75, "Rb": 0.78, "Gd": 1.78, "Te": -1.27}, "mean_basin_volumes_Å3": {"Cs": 39.7, "Rb": 29.6, "Gd": 19.1, "Te": 49.5}}, "ground_state": {"method": "r²SCAN+rVV10", "program": "our DFT code", "energy_above_hull_meV_per_atom": 1, "magnetic_order": "antiferromagnetic"}, "run_times": {"this_property": ["Our DFT code, r²SCAN+rVV10 single point with Bader charges (16 atoms, 96 k-points, spin-polarised): 36 s on 16 vCPUs (AMD EPYC)."]}}